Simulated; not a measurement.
{"formula": "TiAu", "space_group": "P4/nmm", "property": "phonon-limited electrical resistivity", "method": {"name": "Harmonic phonons and their coupling to the electrons by linear response in PBEsol, with spin–orbit coupling, and then the Boltzmann equation, whose result our own script scales to the converged plasma energy", "program": "dft", "known_error": "In our tests on 16 heavy metals it gave 0.6 to 1.3 times the measured resistivities, and typically 0.85 times."}, "notes": ["The mesh of phonons stands for a supercell 12 Å wide. The electrons' smearing of 0.4 eV, with which the phonons were calculated, can hide a weak charge-density wave. For the sums over the Fermi surface, the phonons and their coupling were interpolated onto a much denser mesh.", "The resistivity that is given without an axis is the inverse of the conductivity's mean over directions, the mean free path is a mean too, and the plasma energy a root mean square.", "The mean free path isn't scaled to the converged plasma energy, and its convergence with the mesh for the Fermi surface wasn't checked. With an eighth of the points on the mesh for the Fermi surface, the resistivity comes out within 1%, and the wire's differs by under 1%. The full mesh's density of states is within 3% of the converged one. The phonons' own mesh wasn't refined. At q = (0, 0, 0.5), q = (0.5, 0, 0), q = (0.5, 0, 0.5) and q = (0.5, 0.5, 0) in the reciprocal axes of the cell that is given, where a distortion would double the primitive cell, the phonons are merely interpolated, so an instability there could be missed.", "Spin fluctuations are left out, and if they are strong here they would add to the resistivity.", "In our tests on 19 superconductors, which were without spin–orbit coupling, λ in PBEsol missed the value inferred from experiment by a factor of 1.4 on average.", "It's in PBEsol since we don't run r²SCAN's linear response with spin–orbit coupling.", "The remaining notes are on the crystal's structure and ground state.", "A real form can lie above another if it is made at high pressure or temperature. DFT can also misrank two forms, as r²SCAN puts rutile above anatase, and hcp Co above bcc."], "caution": "Some of these results are doubtful; see the notes after them.", "structure": {"origin_choice": 2, "cell": {"a": 3.326, "c": 6.085}, "sites": [["Ti", "2c", 0.25, 0.25, 0.136], ["Au", "2c", 0.25, 0.25, 0.6395]], "relaxed_in": "r²SCAN", "starting_structure": "a calculated one from the Materials Project"}, "values": {"resistivity_300K_microohm_cm": 18, "resistivity_by_axis_300K_microohm_cm": {"a": 14, "c": 38}, "resistivity_rise_300K_percent_per_K": 0.37, "resistivity_77K_microohm_cm": 2.7, "resistivity_of_8nm_wire_along_best_of_three_axes_300K_microohm_cm": 27, "current_weighted_mean_free_path_300K_nm": 8.1, "drude_lifetime_300K_fs": 18, "electronic_thermal_conductivity_by_wiedemann_franz_300K_W_per_m_K": 41, "plasma_energy_eV": 3.9, "plasma_energy_by_axis_eV": {"a": 4.4, "c": 2.8}, "root_mean_square_fermi_speed_1e6_m_per_s": 0.43, "states_of_both_spins_at_fermi_level_per_eV_per_atom": 0.52, "electron_phonon_coupling_lambda": 0.24, "transport_electron_phonon_coupling": 0.24, "phonon_energy_below_which_half_of_the_transport_coupling_lies_meV": 14, "phonon_energy_below_which_half_of_the_resistivity_at_77K_lies_meV": 10}, "ground_state": {"method": "r²SCAN", "program": "dft", "energy_above_hull_meV_per_atom": 6, "magnetic_order": "none"}, "notes_on_the_results": {"notes": ["The values aren't for the structure given, but for the one to which it relaxes again in PBEsol without spin–orbit coupling, where its volume is 2.4% smaller.", "In μΩ cm, the resistivity is 1207 times the transport coupling, λ_tr, over the square of the plasma energy in eV, times 0.95 for how fully 300 K excites the phonons, and times 0.99 for the rest: the current favours the states that scatter least, and the bands change within kT of the Fermi level. The rise with temperature and the value at 77 K are by Ziman's formula, which at 77 K lay 10 to 80% above the full Boltzmann equation in our tests.", "The wire is a square one along a, the best of three directions at right angles, whose walls scatter every electron diffusely. Wires in other directions may differ: in our two tests on cubic metals, they gave up to 7% more in NiAl, and about twice as much in ReO₃.", "The remaining notes are on the crystal's structure and ground state.", "The crystal lies 6 meV per atom above another structure of this formula, one from the Materials Project in space group Pmma."]}, "run_times": {"this_property": ["PBEsol single point (4 atoms, 128 k-points): 3 s on 4 vCPUs (AMD EPYC 9R45).", "PBEsol relaxation (4 atoms, 512 k-points, 9 steps): 8 s on 4 vCPUs (AMD EPYC).", "PBEsol relaxation (4 atoms, 3,150 k-points, 6 steps): 15 s on 16 vCPUs (Intel Xeon).", "PBEsol+SOC DFPT electron–phonon coupling with its ground state, Boltzmann resistivity and Eliashberg equations (4 atoms, 486 k-points, 18-point q-mesh, 18,000-point fine k- and q-mesh): 83 min on 60 vCPUs (Intel Xeon).", "Together these used 83 vCPU-hours."]}}